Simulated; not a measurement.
{"formula": "CsO2", "space_group": "C2/m", "property": "Bader charges", "method": {"name": "r²SCAN, with Bader's analysis of the density", "program": "our DFT code", "known_error": "In our tests on over 100 crystals, our DFT code's and VASP's mean charges of an element differed by 0.01 e in the median, and by about 0.3 e at most, in perchlorates, where our DFT code's match a calculation with all the electrons."}, "notes": ["A Bader charge is not an oxidation state: in a salt it's usually smaller, and in an alloy it also counts how the atoms share the space.", "Our own script averages the atoms' charges, and gives any maximum of the density on a bond between two like atoms of a non-metal or metalloid to those atoms.", "The remaining notes are on the crystal's structure and ground state.", "Where the moments lie on non-metals, the gap in r²SCAN can be far narrower than a hybrid functional's.", "r²SCAN can choose the wrong magnetic order, or give one to a crystal that really has none."], "caution": "The crystal's structure or ground state is in some doubt; see the notes after the results.", "values": {"mean_charges_e": {"Cs": 0.89, "O": -0.44}, "mean_basin_volumes_Å3": {"Cs": 36.0, "O": 17.1}}, "structure": {"cell": {"a": 8.625, "b": 4.154, "c": 4.614, "beta": 121.38}, "sites": [["Cs", "2a", 0, 0, 0], ["O", "4i", 0.4097, 0, 0.412]], "relaxed_in": "r²SCAN", "starting_structure": "a calculated one from the Materials Project"}, "ground_state": {"method": "r²SCAN", "program": "our DFT code", "energy_above_hull_meV_per_atom": 0, "magnetic_order": "ferromagnetic", "kind_of_order_is_decided_in_this_method": false}, "notes_on_the_results": {"notes": ["The remaining notes are on the crystal's structure and ground state.", "The crystal's relaxation began in space group I4/mmm with 3 atoms in the primitive cell, and didn't keep that symmetry.", "The magnetic order is undecided, since an order that lay near or below parallel spins in rougher runs has no final run on this structure."]}, "run_times": {"this_property": ["Our DFT code, r²SCAN single point with Bader charges (6 atoms, 288 k-points, spin-polarised): 39 s on 4 vCPUs (AMD EPYC)."]}}